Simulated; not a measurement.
{"formula": "CaAg4F7", "space_group": "P-1", "property": "band gap", "method": {"name": "HSE06, without phonons or spin–orbit coupling", "program": "dft", "known_error": "In our tests HSE06 left no gap in two magnets that are measured to have one of about 1 eV or more."}, "notes": ["The calculation keeps the crystal's symmetry, so it could miss a gap that needs orbitals or charges to order, or atoms to pair.", "The remaining notes are on the crystal's structure and ground state.", "Without a U, r²SCAN can turn an insulating oxide or halide with moments into a metal.", "r²SCAN can give a metal moments that are too large, or that the real one lacks, and can choose the wrong order."], "caution": "The crystal's structure or ground state is in some doubt; see the notes after the results.", "values": {"band_gap_eV": 0.0, "sizes_of_the_largest_moments_within_atomic_spheres_μB": {"Ag": 0.31, "F": 0.11}}, "structure": {"cell": {"a": 4.37, "b": 6.077, "c": 7.272, "alpha": 76.88, "beta": 88.74, "gamma": 80.48}, "sites": [["Ag", "2i", 0.1136, 0.7252, 0.4722], ["Ag", "2i", 0.428, 0.3357, 0.164], ["Ca", "1a", 0, 0, 0], ["F", "1d", 0.5, 0, 0], ["F", "2i", 0.0603, 0.846, 0.7455], ["F", "2i", 0.0905, 0.6468, 0.1843], ["F", "2i", 0.3873, 0.2791, 0.516]], "relaxed_in": "r²SCAN", "starting_structure": "a calculated one from the Alexandria database"}, "ground_state": {"method": "r²SCAN", "program": "dft", "energy_above_hull_meV_per_atom": 88, "band_gap_eV": 0.0, "magnetic_order": "antiferromagnetic", "kind_of_order_is_decided_in_this_method": false}, "notes_on_the_results": {"notes": ["The remaining notes are on the crystal's structure and ground state.", "The magnetic order is undecided, since the lowest states are too close to rank with confidence.", "The ground state's Fermi level lies about 0.6 eV below a gap of about 1.0 eV, with 1 hole between them for every 12 atoms."]}, "run_times": {"this_property": ["HSE06 single point with band energies, 2 runs (12 atoms, 90 k-points, bands at 10 k-points, spin-polarised): 69 to 89 s each on 16 vCPUs (AMD EPYC).", "PBEsol+U single point, 2 runs (12 atoms, 18 k-points, spin-polarised): 11 to 13 s each on 4 vCPUs (Intel Xeon).", "PBEsol+U search for the lowest filling of the orbitals (12 atoms, 18 k-points, spin-polarised, light settings): 16 s on 4 vCPUs (Intel Xeon).", "Together these used 45 vCPU-minutes."]}}